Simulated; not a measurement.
{"formula": "NiPd14Ga", "space_group": "Amm2", "property": "orbital make-up of the electronic states", "method": {"name": "r²SCAN, with Löwdin's projections of the states", "program": "our DFT code", "known_error": "In our tests on 61 crystals, our DFT code and VASP agreed within 0.05 eV on a centre and 1 point on a share nine times in ten, but another choice of orbitals often changes a share by 10 to 60% of itself, and typically moves a centre by 0.1 eV, or by 0.3 for an early metal's d and 0.7 for a metal's p."}, "notes": ["Our DFT code projects the states on free atoms' orbitals, made orthogonal by Löwdin's method, and our own script averages over energy, so counts and shares are approximate.", "A shell's centre is the mean energy of the middle 80% of its filled states, over all its element's atoms, and its marks are the means around their 10% and 90% points. Its count includes its share of the bonds, so a formally empty shell has one too.", "Energies are from the Fermi level, and states are counted down to −12 eV, or −17 for Ga 4s and Ga 4p. A shell may have gaps between its marks, so its centre is a mean and needn't be a level. Weight in a distant band can pull a mark far out, and the centre too.", "Densities of states are of both spins, and are converged to about 5%, except beside narrow peaks and in dips. Those at the Fermi level are averaged over about 0.1 eV, so beside a steep edge they take in its tail.", "The rest of the states lies in shells that aren't named, such as most elements' outer s, or in no orbital, as between the atoms. Most metals' empty p shells aren't projected on, so their neighbours' counts and shares take in part of that weight.", "The remaining notes are on the crystal's structure and ground state.", "r²SCAN can give a metal moments that are too large, or that the real one lacks, and can choose the wrong order."], "structure": {"cell": {"a": 8.976, "b": 5.555, "c": 9.435}, "sites": [["Ni", "2a", 0, 0, 0], ["Pd", "2b", 0.5, 0, 0.1403], ["Pd", "2b", 0.5, 0, 0.6407], ["Pd", "4c", 0.2505, 0, 0.3124], ["Pd", "4c", 0.2503, 0, 0.8134], ["Pd", "4d", 0, 0.2505, 0.2494], ["Pd", "4e", 0.5, 0.2498, 0.3925], ["Pd", "8f", 0.2356, 0.2493, 0.5602], ["Ga", "2a", 0, 0, 0.4902]], "relaxed_in": "r²SCAN", "starting_structure": "a calculated one from the Alexandria database"}, "values": {"filled_shells": {"Ni 3d": {"electrons_per_atom": 8.6, "centre_eV": -2.3, "lower_mark_eV": -4.2, "upper_mark_eV": -0.8}, "Pd 4d": {"electrons_per_atom": 9.3, "centre_eV": -2.59, "lower_mark_eV": -4.7, "upper_mark_eV": -0.6}, "Ga 4s": {"electrons_per_atom": 1.2, "centre_eV": -7.11, "lower_mark_eV": -8.4, "upper_mark_eV": -1.7}, "Ga 4p": {"electrons_per_atom": 2.1, "centre_eV": -3.97, "lower_mark_eV": -5.7, "upper_mark_eV": -1.4}}, "states_at_the_fermi_level_per_eV_per_atom": 1.08, "mean_states_per_eV_per_atom_in_ranges_from_the_fermi_level": {"−1.5 to 0 eV": 1.69, "−0.3 to 0 eV": 1.48, "0 to 0.3 eV": 0.82, "0 to 1.5 eV": 0.44}, "shares_at_the_fermi_level_percent": {"Pd 4d": 88, "Ni 3d": 4, "Ga 4p": 1, "Ga 4s": 1, "the rest": 6}, "states_at_the_fermi_level_per_eV_per_atom_of_its_element": {"Ni 3d": 0.66, "Pd 4d": 1.09, "Ga 4s": 0.11, "Ga 4p": 0.19}}, "ground_state": {"method": "r²SCAN", "program": "our DFT code", "energy_above_hull_meV_per_atom": 36, "magnetic_order": "ferromagnetic"}, "notes_on_the_results": {"notes": ["Within 1.5 eV of the Fermi level the density of states, per eV and atom and averaged over about 0.1 eV, is highest (1.81) at −1.05 eV. Within 1.5 eV of the Fermi level it is lowest (0.25) at the upper end of that range."]}, "run_times": {"this_property": ["Our DFT code, r²SCAN single point with density of states (16 atoms, 256 k-points, 1,568-point k-mesh for the density of states, spin-polarised): 4.3 min on 16 vCPUs (AMD EPYC)."]}}